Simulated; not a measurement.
{"formula": "CuNiSeS", "space_group": "R3m", "property": "magnetocrystalline anisotropy and orbital moments", "method": {"name": "r²SCAN with spin–orbit coupling, in the projected form, by second variation, summed by tetrahedra", "program": "dft", "known_error": "On 20 ferromagnetic metals in our tests, given their measured structures and orders, it had the measured easy direction for 16 and the anisotropy constant within a factor of two for 10, but another order can reverse its sign. r²SCAN has no unique form for spins that can tilt. On 60 random magnets with small cells, in the DFT code but with smearing, older PAW data and coarser k-meshes, the spin–orbit part in its multicollinear form, which we trust less, differed from the projected form's by a median of 21%, and had the other sign for 6. In the projected form, second variation came within 10% of self-consistent runs for 56 of the 58 of those that had both."}, "notes": ["The anisotropy is for 0 K, and includes the dipolar energy. We haven't tested the orbital moments against measurements.", "The remaining notes are on the crystal's structure and ground state.", "Without a U, r²SCAN can turn an insulating sulfide or selenide with moments into a metal, as r²SCAN did GaV₄S₈ in our tests, though most such metals had no gap in HSE06 either.", "r²SCAN can give a metal moments that are too large, or that the real one lacks, and can choose the wrong order."], "caution": "The crystal's structure or ground state is in some doubt; see the notes after the results.", "structure": {"cell": {"a": 3.722, "c": 18.178}, "sites": [["Cu", "3a", 0, 0, 0], ["Ni", "3a", 0, 0, 0.4863], ["Se", "3a", 0, 0, 0.8674], ["S", "3a", 0, 0, 0.3672]], "relaxed_in": "r²SCAN", "starting_structure": "a calculated one from the Alexandria database"}, "values": {"anisotropy_constant_MJ_per_m3": 0.34, "anisotropy_energy_meV_per_magnetic_atom": 0.15, "easy_axis": "[1 0.50 −0.04]", "hard_axis": "[1 0.50 0.81]", "direction_is_clear_of_the_k_point_error": true, "orbital_moments_μB": {"spins along [1 0.50 −0.04]": {"Ni": 0.08, "S": -0.003}, "spins along b": {"Ni": 0.081, "S": -0.003}}}, "ground_state": {"method": "r²SCAN", "program": "dft", "energy_above_hull_meV_per_atom": 65, "magnetic_order": "antiferromagnetic"}, "notes_on_the_results": {"notes": ["In the calculated order, spins are opposed in 2/3 of the Ni–Ni pairs at 3.72 Å. The real crystal's pattern can be another.", "Spin–orbit coupling is added to the collinear state by second variation. In r²SCAN the spin moments within atomic spheres are Ni ±0.89, S ±0.06 μB.", "The easiest direction is [1 0.50 −0.04]. Spins along b cost 0.155 meV per magnetic atom more, and along [1 0.50 0.81], the hardest, 0.356. The barrier between the first two is K = 0.341 MJ/m³, to within about 0.043 from the k-points and how they are summed. The order has less symmetry than the crystal, and this is for the domain whose spins are reversed by the shortest step along [110] and kept by that along b.", "In meV per magnetic atom, the energy along b less that along [1 0.50 −0.04] is made of +0.134 from spin–orbit coupling in second variation with smearing, +0.025 from removing the smearing and −0.005 from the dipolar fields between the atoms (without a sample's shape). Half the change in each element's spin–orbit energy is Cu +0.030, Ni +0.100, Se +0.005, S −0.004. That splits what two elements cause together equally between them, and would add up to the first part if second order were exact.", "Orbital moments are means over a site's atoms, projected on orthogonalised (Löwdin) atomic orbitals, in second variation, and positive where parallel to the atom's spin.", "The dipolar part is summed over the spin density of the run without spin–orbit coupling. It leaves out each atom's field on itself, taking an atom to be all the points that lie nearest to it.", "In its projected form, r²SCAN sees the spin density only along the direction that is being tested, so a tilt of the spins away from that direction has no exchange field.", "The finest k-mesh has 2,160 points. The directions' energies are summed on it by tetrahedra, which have no smearing but converge more slowly with the k-mesh. The density, the spin and orbital moments and the elements' shares have a Gaussian smearing of 0.1 eV. The PAW data and the cutoff, of 528 eV, are the defaults of the DFT code.", "The remaining notes are on the crystal's structure and ground state.", "In its magnetic order, a distortion strains the crystal by up to 0.4% and shifts atoms by up to 0.02 Å, which is averaged out in the structure that is given."]}, "run_times": {"this_property": ["r²SCAN single point (8 atoms, 270 k-points, spin-polarised): 2.1 min on 4 vCPUs (Intel Xeon).", "NumPy and SciPy, dipolar sum over the spin density: 8 s on 4 vCPUs (Intel Xeon).", "r²SCAN single point with force-theorem magnetic anisotropy, continued from the converged state (8 atoms, 270 k-points, 2,160-point k-mesh for the non-self-consistent bands, spin-polarised): 15 min on 4 vCPUs (Intel Xeon).", "Together these used 68 vCPU-minutes."]}}